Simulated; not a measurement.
{"film": "Rh", "face": "Rh(111)", "precursor": "Rh(acac)(cod)", "co_reactants": ["HCHO"], "abbreviations": {"Hacac": "acetylacetone (enol), C5H8O2", "acac": "acetylacetonate, C5H7O2", "cod": "1,5-cyclooctadiene, C8H12"}, "about": "A calculated cycle of thermal atomic layer deposition (ALD), in growth on one face of the film itself, so it says nothing of nucleation on another material. Its values are calculated, and use a measurement only where they say so. The precursor and the process may never have been tried, and volatility wasn't calculated. * marks an adsorbed species, (g) a gas and (s) a solid. Formulas show which atoms are joined, and no multiple bonds.", "caveat": "In rev-vdW-DF2's tests of this slab with Cl, CO and an adatom, a finer k-mesh than the energies' moved an energy of adsorption by up to 0.01 eV (0.6%), a wider cell (where the site was the same) by 0.04 eV (2.1%), and more held layers by 0.06 eV (3.0%), where the percentages are of those energies' mean size. The clean slab has no moment in rev-vdW-DF2, but r²SCAN+rVV10 has a magnetic state that is 3 meV an atom lower, which isn't used.", "series": ["Thermal ALD on Rh(111) with HCHO, in which the metal's precursor changes", "Thermal ALD on Rh(111) from Rh(acac)(cod), in which the co-reactant changes", "Thermal ALD from Rh(acac)(cod) and HCHO, in which the film or its face changes"], "conditions": "Rh(acac)(cod) at 10 Pa for 2 s, then HCHO at 100 Pa for 10 s, each followed by 5 s in vacuum.", "method": {"slab": "The slab was cut from the crystal at rev-vdW-DF2's lattice (a = 3.811 Å), and is 6.6 Å thick, with its lowest 50% of atoms held.", "dft": "Plane-wave PAW DFT in our DFT code. Each adsorbed fragment and each step was calculated alone on a slab about 11 to 14 Å wide. Learned potentials proposed poses and paths, and rev-vdW-DF2 gave the structures and the adsorbates' harmonic vibrations. r²SCAN+rVV10, optB88-vdW and RPBE are single points on those. optB88-vdW is close kin to rev-vdW-DF2, so their agreement shows little. RPBE has no dispersion, and can leave a molecule unbound on those structures, which acts as a false barrier to its landing, so its kinetics means little for bulky precursors.", "network": "The steps were listed by rule: the loss of each ligand, the scissions of small fragments, chosen transfers of H and of ligands, and the ways to volatile products. A step outside that list may be faster. A metal complex or silane that any of our cycles doses is taken only in the pose in which it lands, even where a step makes it on the face. Some have a form that is lower by 0.2 to about 2 eV, so such a step can be far too slow. A larger ligand breaks down only by the one or two routes that a rough search with the learned potential PET-MAD found easiest, and takes H in one order. That choice matters: for one Ru precursor, adding other cycles' carbon fragments cut the growth 7 to 600 times, and the precursor's own deposition thousands of times.", "rates": "Harmonic transition-state theory, on the adsorbates' own modes less a saddle's lowest, with those under 50 cm⁻¹ raised to that, and ideal gases with their full entropy. There's no tunnelling, and equivalent paths count once. Diffusion and a molecule's landing in its adsorbed state are assumed to have no barrier. An atom joins or leaves a solid, with no barrier, as a bare adatom. On a flat face a lone one usually lies well above the solid, so the last ligand may leave more easily at a real step or island. A metal atom can also do so with one of the face's O, as at a kink, and in a further run with one halogen. Either can give etching, which may or may not be real. Where DFT's layers of a compound film's own elements, or of Al or Zn, gather into islands, atoms also pass straight between those and the solids, which can speed etching as well as growth, though a step's values are a lone adatom's. Other atoms first have to leave theirs.", "simulation": "Our own mean-field rate equations, with 15 sites a nm² and nothing fitted to measurements, ran from the clean face for up to 100 cycles. Residues can go on building up for thousands, so even a growth that isn't marked as still changing may later fall, or stop. By-products never return, one with a metal, Si or B but no C or H leaves no faster than its vapour pressure in that functional allows (where it isn't also a reactant, and the calculated solids and 100 Pa of O2 can make it up; RPBE's is often many powers of ten above the others', and can give false etching), and the face keeps its structure. In a cycle, residues stay on top and block the face, and a solid that their chemical potentials favour is only noted. The precursor was also run by itself, on the steps that all its cycles on this face share, and once more with its metal's carbides, nitrides, oxides and phosphides free to grow and one atomic layer of the film within reach. Any carbon of its own can also become graphite, with no barrier, in a third such run, and in no other. In those three its own O, and its N except on a nitride, are crowded as its other fragments are. No other solid has a surface of its own, so the model can miss the growth of an oxide that ends a real window. The cycles ended sooner only where they repeated exactly, or were very slow to integrate. Any others are marked as still changing if their deposit varied by over 5% plus 0.005 atoms a nm² in the last 30, unless they swing. A swing's mean can depend on the time steps. Bare foreign adatoms that are under 1e-20 a site name no solid, unless the face also holds islands of them, or bare carbon chains.", "crowding": "A fragment's binding weakens as in DFT's layers of it, or of one with the same two or more atoms other than H, and steeply beyond the densest, which a small cell can make too sharp for a large ligand. Any other, and NH3, is raised by the layer's spreading pressure times its van der Waals footprint, and if it's volatile by at most its binding. Any attraction in DFT's layers is left out, unless single atoms gather into islands. A gas with a calculated vapour pressure counts as volatile above 1e-4 Pa, a sharp switch that can itself start or stop the growth. Only this cycle's own layers lend their curves, so another cycle on this face may crowd the same fragment differently. A molecule that may lie on top of the layer takes almost no room, so one that evaporates slowly can pile up past a layer. A metal complex's saddle is raised as its reactants are, and any other by the mean of its two sides. There are no hydrogen bonds between unlike species, so NH3 and H2O are hindered too much. In 5678 of our rev-vdW-DF2 calculations of a fragment or a saddle in a layer of another, made after this rule was chosen, the mean rise was 0.52 eV, and 0.80 eV by this rule, whose mean error was 0.50 eV (77% of the rises' mean size). 40% of those layers were of O, CO, Cl or F, and 75% on pure metals. A full layer can jam, since a step's products need their whole size in it, which can give a false lack of growth. Growth can be very sensitive to those sizes: making one residue 7% smaller cut one cycle's a hundredfold, and giving fragments that differ only in H their own sizes, in place of one, moved some onsets by over 200 K, in several functionals alike. The model also assumes that H crowds only H, that bare metal atoms crowd only each other, that a co-reactant's own O, N, halogen, Si, B, Al or Zn species crowd only each other (but for O beside a halide or oxide precursor), and that all the rest crowd each other. In DFT's layers those groups do crowd each other. The assumption stands in for a real layer's defects and for reactions on top of it, so the groups' amounts can add up to more than a real face holds. One further run has a single group. Where a layer was calculated in two cells, and its lone fragment binds more strongly in the wider one than in the narrower, that gain counts as part of the crowding here, also for the fragments that take its curve, and so isn't in the printed steps."}, "checks_against_measurements": ["This model missed our pass mark against published processes (70% of each outcome right, and temperatures within 50 K, better than guessing their median and 75% in order). So did an earlier version, whose cases guided its changes. It ran at its own doses, on flat faces, and is fitted to no case, but wasn't built blind to any. Growth counted, self-limited or not, at any temperature that the paper tried, unless one foreign solid stayed favoured. The figures are rev-vdW-DF2's. Its new cases are too few for a pass. Of 6 processes that grew the metal, it grew it in 3, but all of those are just old cases with one more dose. In 6 that grew an oxide or a nitride, it grew no metal, but nothing else either. For 7 precursors, its temperatures of decomposition were a mean 219 K from the published ones (42% of the absolute temperature; +162 K with its sign), or 120 K (23%; +40 K) if their carbon can become graphite, against 85 K for guessing their median. Many of the published ones are only upper bounds, and one is disputed. On the old cases, which are no test of the changes, it grew the metal in 19 of the 24 that did (RPBE in 4, and rev-vdW-DF2 in 2 if every adsorbate crowds every other), and wrongly in 3 of the 11 that didn't. It was off by 78 K (16%; +58 K) in 18 lowest reported temperatures of growth, against 47 K for guessing, and by 267 K (50%; +255 K) in 8 of decomposition, or 126 K (24%; +37 K) with graphite, against 86 K. Temperatures outside 50 to 650 °C count as those ends, and without graphite 9 of the 15 precursors didn't decompose below 650 °C. Most of the processes that grew the metal burn the ligands of Ru, Rh or Ir, and none confirms the model's growth from a chloride, or of a silicide or an aluminide.", "Against the tabulated enthalpies of 26 whole reactions of 12 precursors (halides, carbonyls and RuO₄), for each molecule of precursor, the mean absolute error was 1.57 eV (47% of the mean size) in rev-vdW-DF2, 1.59 (47%) in r²SCAN+rVV10, 1.94 (57%) in optB88-vdW and 1.76 (52%) in RPBE. Every one was too far uphill in every method, so the methods' spread doesn't show this error. VASP repeated three of them in all but RPBE, and was a further 0.05 to 0.36 eV uphill (2% to 13% of the error). In rev-vdW-DF2, 93 differences between them of over 0.3 eV (5.1 on average) were 15% off, and 95% had the right sign. So rev-vdW-DF2 missed our pass mark (0.5 eV and 15%). For 3 that burn two precursors' ligands, the mean absolute error was 5.53 eV (8.9% of the mean size) in rev-vdW-DF2, 4.46 (7.1%) in r²SCAN+rVV10, 5.67 (9.1%) in optB88-vdW and 4.88 (7.8%) in RPBE. So rev-vdW-DF2 missed our pass mark (the same).", "Against 15 barriers of small molecules on Ru, Rh, Ir and NiAl, derived from measurements (three are those of functionals that match molecular beams, one of them RPBE), the mean absolute error was 0.41 eV (46% of the mean size) in rev-vdW-DF2, 0.50 (55%) in r²SCAN+rVV10, 0.35 (39%) in optB88-vdW and 0.16 (18%) in RPBE. On average rev-vdW-DF2 put the 7 from the gas 0.56 eV (77%) too low, the 5 splittings on the surface 0.29 eV (31%) too low and the 3 recombinations 0.28 eV (22%) too high. In rev-vdW-DF2, 29 differences between them of over 0.2 eV (0.87 on average) were 58% off, and 86% had the right sign. So rev-vdW-DF2 missed our pass mark (0.2 eV and 25%, with differences under 50% off and 85% right in sign). RPBE met it. Trends between faces are barely tested. No measured case had a halogen, a precursor or a large ligand, or was on Mo or a silicide.", "Against 9 binding energies of H, O and small molecules on Ru, Rh and Ir, derived from measurements, the mean absolute error was 0.33 eV (29% of the mean size) in rev-vdW-DF2, 0.49 (43%) in r²SCAN+rVV10, 0.33 (29%) in optB88-vdW and 0.29 (25%) in RPBE. In rev-vdW-DF2, all of them were too strong. RPBE's error is mostly that of NH₃ and two alkanes, which it binds too weakly or not at all. In rev-vdW-DF2, 7 differences between them of over 0.2 eV (0.61 on average) were 25% off, and 100% had the right sign. So rev-vdW-DF2 missed our pass mark (0.2 eV and 25%, with differences under 50% off and 85% right in sign). Trends between faces are barely tested. No measured case had a halogen, a precursor or a large ligand, or was on Mo or a compound."], "this_network": {"fragments": 84, "steps": {"with a saddle": 111, "with an estimated top": 3}, "layers": 12}, "how_steps_are_given": "Each functional's list is the reaction energy and the barrier (electronic, in eV), and log10 of the rate constant per second at 200, 300 and 400 °C. All are for the bare face, and count from reactants that lie apart, so crowding changes them. A rate is the constant times each reactant's coverage, and a landing's is for one site at its dose's pressure. The bonds and the prefactor are rev-vdW-DF2's, and the prefactor goes with the electronic barrier at 300 °C. The lists of fastest steps rank only scissions, chosen transfers and desorption, and not additions or most other reverse steps, which may be faster.", "cycle": {"simulation": "rev-vdW-DF2's at 400 °C", "outcome": "no growth of Rh, with solid C favoured", "route": "A closed route for one unit of film, which doesn't run at any useful rate. It's pieced together from the commonest steps in any of that simulation's cycles, with a preference for taking up a co-reactant and for ordinary by-products.", "net": {"reaction": "Rh(acac)(cod)(g) + 23/4 HCHO(g) → Rh(s) + 27/4 CH2CO(g) + CO(g) + 17/4 CH4(g)", "electronic energy, and free energy at 200, 300 and 400 °C with each gas at 1 bar, in eV": {"rev-vdW-DF2": [1.84, -3.06, -3.97, -4.88], "r²SCAN+rVV10": [1.86, -3.03, -3.95, -4.85], "optB88-vdW": [1.8, -3.1, -4.01, -4.91], "RPBE": [0.1, -4.8, -5.71, -6.62]}, "agreement": "The functionals agree on the sign at 300 °C, where they differ by up to 1.76 eV, or 40% of its mean size.", "by_other_methods": {"about": "Enthalpy at 298 K, partly from measurement. The gases and the solid's free atoms are in each method, in Gaussians, with rev-vdW-DF2's vibrations. The atoms condense by their elements' measured enthalpies of sublimation (CRC Handbook, 2000), and a compound forms from its elements in rev-vdW-DF2. It has no spin–orbit coupling, whose lowering of a heavy atom would put deposition further downhill. No rate or simulation uses it. Against the tabulated enthalpies of 12 reductions of gaseous halides and oxides by H₂, the mean absolute error was 0.46 eV (20% of the mean size) in ωB97M-V, 0.55 (23%) in ωB97M(2) and 0.35 (15%) in CCSD(T). So ωB97M-V missed our pass mark (0.5 eV and 15%). On the 26 reactions by which the slabs' methods were checked, the mean absolute error was 0.72 eV (21% of the mean size) in ωB97M-V, 0.85 (25%) in ωB97M(2) and 0.32 (9.4%) in CCSD(T). On the 3 that burn ligands, the mean absolute error was 1.68 eV (2.7% of the mean size) in ωB97M-V, 1.68 (2.7%) in ωB97M(2) and 0.32 (2.1%) in CCSD(T) (on the 1 that gave a value). No scored case had Rh or Ir.", "enthalpy_at_25_°C_eV": {"CCSD(T)": 1.73, "ωB97M-V": 0.73, "ωB97M(2)": 1.5}}}, "doses": [{"dose": "Rh(acac)(cod)", "sum": "Rh(acac)(cod)(g) + 23/2 C2* → Rh(s) + CCHCHCHC* + CH2CO(g) + 7 CCHCHC* + CO(g)", "steps": [{"step": "Rh(acac)(cod)(g) → Rh(acac)(cod)*", "rev-vdW-DF2": [-2.69, 0.0, 3.7, 3.6, 3.6], "r²SCAN+rVV10": [-3.38, 0.0, 3.7, 3.6, 3.6], "optB88-vdW": [-2.74, 0.0, 3.7, 3.6, 3.6], "RPBE": [0.5, 0.5, -8.7, -7.8, -7.1]}, {"step": "Rh(acac)(cod)* → Rh(cod)* + acac*", "rev-vdW-DF2": [0.01, 0.35, 10.0, 10.7, 11.2], "r²SCAN+rVV10": [0.12, 0.48, 8.7, 9.6, 10.3], "optB88-vdW": [0.04, 0.36, 9.9, 10.6, 11.1], "RPBE": [-0.37, 0.08, 12.9, 13.1, 13.1], "bonds_at_the_saddle": "Rh–O 3.06 Å", "log10_prefactor": 13.8}, {"step": "Rh(cod)* → Rh(cyclo[CH2CH2CHCHCH2CHCHCH])* + H*", "rev-vdW-DF2": [0.12, 0.98, 3.3, 4.9, 6.0], "r²SCAN+rVV10": [0.09, 0.9, 4.1, 5.5, 6.6], "optB88-vdW": [0.18, 1.06, 2.4, 4.2, 5.4], "RPBE": [0.2, 1.36, -0.8, 1.5, 3.2], "bonds_at_the_saddle": "C–H 1.18 Å", "log10_prefactor": 13.5}, {"step": "Rh(cyclo[CH2CH2CHCHCH2CHCHCH])* → Rh* + cyclo[CH2CH2CHCHCH2CHCHCH]*", "note": "Its top is the highest of several saddles.", "rev-vdW-DF2": [0.19, 1.14, 1.4, 3.3, 4.5], "r²SCAN+rVV10": [-0.02, 1.01, 2.8, 4.4, 5.5], "optB88-vdW": [0.3, 1.21, 0.6, 2.6, 4.0], "RPBE": [1.02, 1.96, -7.3, -4.0, -1.6], "bonds_at_the_saddle": "Rh–C 2.02 Å", "log10_prefactor": 13.3}, {"step": "cyclo[CH2CH2CHCHCH2CHCHCH]* → cyclo[CH2CHCHCHCH2CHCHCH]* + H*", "rev-vdW-DF2": [-0.43, 0.4, 9.9, 10.5, 10.9], "r²SCAN+rVV10": [-0.5, 0.38, 10.1, 10.6, 11.0], "optB88-vdW": [-0.34, 0.5, 8.9, 9.6, 10.2], "RPBE": [-0.25, 0.55, 8.4, 9.2, 9.8], "bonds_at_the_saddle": "C–H 1.48 Å", "log10_prefactor": 14.0}, {"step": "cyclo[CH2CHCHCHCH2CHCHCH]* → cyclo[CCHCH2CHCHCHCH2CH]* + H*", "rev-vdW-DF2": [0.06, 0.55, 8.6, 9.4, 10.0], "r²SCAN+rVV10": [0.03, 0.55, 8.5, 9.3, 9.9], "optB88-vdW": [0.13, 0.62, 7.8, 8.7, 9.4], "RPBE": [0.11, 0.61, 7.9, 8.8, 9.5], "bonds_at_the_saddle": "C–H 1.62 Å", "log10_prefactor": 14.2}, {"step": "cyclo[CCHCH2CHCHCHCH2CH]* → cyclo[CCCH2CHCHCHCH2CH]* + H*", "rev-vdW-DF2": [-0.12, 0.45, 9.4, 10.1, 10.5], "r²SCAN+rVV10": [-0.14, 0.46, 9.3, 10.0, 10.4], "optB88-vdW": [-0.06, 0.51, 8.8, 9.5, 10.1], "RPBE": [-0.08, 0.5, 8.9, 9.6, 10.1], "bonds_at_the_saddle": "C–H 1.57 Å", "log10_prefactor": 14.0}, {"step": "cyclo[CCCH2CHCHCHCH2CH]* → cyclo[CCCH2CHCHCCH2CH]* + H*", "rev-vdW-DF2": [-0.08, 0.58, 8.2, 9.0, 9.6], "r²SCAN+rVV10": [-0.11, 0.59, 8.0, 8.9, 9.5], "optB88-vdW": [0.08, 0.73, 6.6, 7.7, 8.5], "RPBE": [0.13, 0.79, 6.0, 7.2, 8.1], "bonds_at_the_saddle": "C–H 1.52 Å", "log10_prefactor": 14.1}, {"step": "cyclo[CCCH2CHCHCCH2CH]* → cyclo[CCCH2CHCHCCHCH]* + H*", "rev-vdW-DF2": [-0.29, 0.53, 9.0, 9.7, 10.3], "r²SCAN+rVV10": [-0.36, 0.49, 9.4, 10.1, 10.6], "optB88-vdW": [-0.18, 0.66, 7.6, 8.6, 9.3], "RPBE": [-0.19, 0.64, 7.9, 8.8, 9.5], "bonds_at_the_saddle": "C–H 1.49 Å", "log10_prefactor": 14.4}, {"step": "cyclo[CCCH2CHCHCCHCH]* → cyclo[CCCHCHCCHCHCH]* + H*", "rev-vdW-DF2": [-0.32, 0.69, 7.0, 8.1, 8.8], "r²SCAN+rVV10": [-0.42, 0.64, 7.4, 8.4, 9.2], "optB88-vdW": [-0.28, 0.76, 6.1, 7.4, 8.3], "RPBE": [-0.28, 0.75, 6.2, 7.5, 8.3], "bonds_at_the_saddle": "C–H 1.48 Å", "log10_prefactor": 14.1}, {"step": "cyclo[CCCHCHCCHCHCH]* → CCHCHCHCCHCHC*", "rev-vdW-DF2": [-0.56, 0.98, 3.1, 4.8, 6.1], "r²SCAN+rVV10": [-0.74, 0.96, 3.2, 4.9, 6.2], "optB88-vdW": [-0.52, 1.02, 2.5, 4.4, 5.7], "RPBE": [-0.53, 1.0, 2.8, 4.6, 5.9], "bonds_at_the_saddle": "C–C 1.95 Å", "log10_prefactor": 13.4}, {"step": "acac* → CH3C(O)CHC(CH2)O* + H*", "rev-vdW-DF2": [-0.29, 0.39, 10.5, 11.1, 11.4], "r²SCAN+rVV10": [-0.41, 0.32, 11.2, 11.6, 11.9], "optB88-vdW": [-0.25, 0.46, 9.8, 10.4, 10.9], "RPBE": [-0.26, 0.43, 10.1, 10.7, 11.2], "bonds_at_the_saddle": "C–H 1.42 Å", "log10_prefactor": 14.5}, {"step": "CH3C(O)CHC(CH2)O* → CH2C(O)CHC(CH2)O* + H*", "rev-vdW-DF2": [-0.4, 0.26, 10.7, 10.9, 11.1], "r²SCAN+rVV10": [-0.52, 0.2, 11.3, 11.4, 11.6], "optB88-vdW": [-0.29, 0.39, 9.3, 9.8, 10.2], "RPBE": [-0.12, 0.52, 7.9, 8.7, 9.2], "bonds_at_the_saddle": "C–H 1.44 Å", "log10_prefactor": 13.2}, {"step": "CH2C(O)CHC(CH2)O* → CH2C(O)CHC(CH)O* + H*", "rev-vdW-DF2": [0.54, 1.13, 3.2, 5.1, 6.4], "r²SCAN+rVV10": [0.63, 1.24, 2.0, 4.1, 5.5], "optB88-vdW": [0.62, 1.2, 2.4, 4.4, 5.8], "RPBE": [0.38, 0.99, 4.7, 6.3, 7.4], "bonds_at_the_saddle": "C–H 1.58 Å", "log10_prefactor": 15.0}, {"step": "CH2C(O)CHC(CH)O* → CH2C(O)CHCO* + CH*", "rev-vdW-DF2": [-0.68, 0.52, 7.8, 8.7, 9.4], "r²SCAN+rVV10": [-0.86, 0.52, 7.8, 8.7, 9.4], "optB88-vdW": [-0.59, 0.6, 7.0, 8.1, 8.8], "RPBE": [-0.45, 0.65, 6.4, 7.6, 8.4], "bonds_at_the_saddle": "C–C 1.82 Å", "log10_prefactor": 13.3}, {"step": "CCHCHCHCCHCHC* → CCHCHCHC* + CHCHC*", "rev-vdW-DF2": [0.22, 1.32, 0.3, 2.7, 4.4], "r²SCAN+rVV10": [0.16, 1.37, -0.3, 2.2, 4.0], "optB88-vdW": [0.2, 1.28, 0.7, 3.0, 4.7], "RPBE": [0.06, 1.23, 1.3, 3.5, 5.1], "bonds_at_the_saddle": "C–C 2.01 Å", "log10_prefactor": 14.3}, {"step": "CH2C(O)CHCO* → CH2C(CH)O* + CO*", "rev-vdW-DF2": [-0.26, 0.82, 5.4, 6.9, 7.9], "r²SCAN+rVV10": [-0.28, 0.91, 4.4, 6.1, 7.3], "optB88-vdW": [-0.23, 0.81, 5.5, 7.0, 8.0], "RPBE": [-0.44, 0.6, 7.7, 8.8, 9.6], "bonds_at_the_saddle": "C–C 1.83 Å", "log10_prefactor": 14.1}, {"step": "CH2C(CH)O* → CH2C(C)O* + H*", "rev-vdW-DF2": [-0.1, 0.45, 10.3, 10.9, 11.4], "r²SCAN+rVV10": [-0.17, 0.56, 9.1, 10.0, 10.6], "optB88-vdW": [-0.02, 0.47, 10.1, 10.8, 11.3], "RPBE": [-0.04, 0.23, 12.6, 12.9, 13.1], "bonds_at_the_saddle": "C–H 1.55 Å", "log10_prefactor": 14.9}, {"step": "CH2C(C)O* → CH2CO* + C*", "rev-vdW-DF2": [-0.29, 0.55, 8.4, 9.3, 10.0], "r²SCAN+rVV10": [-0.39, 0.65, 7.3, 8.5, 9.3], "optB88-vdW": [-0.27, 0.54, 8.5, 9.4, 10.1], "RPBE": [-0.27, 0.39, 10.1, 10.8, 11.2], "bonds_at_the_saddle": "C–C 1.99 Å", "log10_prefactor": 14.2}, {"step": "CH2CO* → CH2CO(g)", "rev-vdW-DF2": [1.78, 1.78, -0.5, 2.7, 4.9], "r²SCAN+rVV10": [2.08, 2.08, -3.7, 0.0, 2.6], "optB88-vdW": [1.71, 1.71, 0.2, 3.3, 5.4], "RPBE": [0.81, 0.81, 9.8, 11.2, 12.1], "log10_prefactor": 18.3}, {"step": "C2* + H* → CHC*", "times": "6", "rev-vdW-DF2": [-0.56, 0.76, 5.5, 6.9, 7.9], "r²SCAN+rVV10": [-0.49, 0.82, 4.8, 6.4, 7.4], "optB88-vdW": [-0.6, 0.76, 5.5, 6.9, 7.9], "RPBE": [-0.59, 0.76, 5.5, 6.9, 7.9], "bonds_at_the_saddle": "C–H 1.63 Å", "log10_prefactor": 13.6}, {"step": "C2* → 2 C*", "times": "11/2", "rev-vdW-DF2": [-0.73, 1.01, 2.3, 4.2, 5.5], "r²SCAN+rVV10": [-0.9, 0.97, 2.8, 4.5, 5.8], "optB88-vdW": [-0.69, 1.02, 2.2, 4.1, 5.4], "RPBE": [-0.64, 1.04, 2.0, 3.9, 5.2], "bonds_at_the_saddle": "C–C 2.29 Å", "log10_prefactor": 13.0}, {"step": "CO* → CO(g)", "rev-vdW-DF2": [2.1, 2.1, -5.7, -1.9, 0.7], "r²SCAN+rVV10": [2.3, 2.3, -7.8, -3.7, -0.8], "optB88-vdW": [2.0, 2.0, -4.6, -1.0, 1.5], "RPBE": [1.58, 1.58, -0.2, 2.7, 4.6], "log10_prefactor": 16.6}, {"step": "C* + H* → CH*", "times": "5", "rev-vdW-DF2": [-0.28, 0.74, 5.5, 6.9, 7.8], "r²SCAN+rVV10": [-0.17, 0.82, 4.7, 6.2, 7.3], "optB88-vdW": [-0.35, 0.74, 5.5, 6.9, 7.9], "RPBE": [-0.37, 0.73, 5.6, 7.0, 8.0], "bonds_at_the_saddle": "C–H 1.61 Å", "log10_prefactor": 13.4}, {"step": "CHC* + CH* → CHCHC*", "times": "6", "rev-vdW-DF2": [0.07, 1.21, 0.1, 2.3, 3.9], "r²SCAN+rVV10": [0.16, 1.35, -1.4, 1.2, 2.9], "optB88-vdW": [0.0, 1.17, 0.5, 2.7, 4.2], "RPBE": [0.01, 1.19, 0.3, 2.5, 4.1], "bonds_at_the_saddle": "C–C 2.00 Å", "log10_prefactor": 13.0}, {"step": "CHCHC* + C* → CCHCHC*", "times": "7", "rev-vdW-DF2": [-0.54, 0.99, 2.3, 4.2, 5.5], "r²SCAN+rVV10": [-0.39, 1.15, 0.7, 2.8, 4.3], "optB88-vdW": [-0.56, 1.0, 2.2, 4.1, 5.4], "RPBE": [-0.59, 0.99, 2.4, 4.2, 5.5], "bonds_at_the_saddle": "C–C 2.08 Å", "log10_prefactor": 12.9}, {"step": "Rh* → Rh(s)", "reaction_energy_eV": {"rev-vdW-DF2": -1.55, "r²SCAN+rVV10": -1.62, "optB88-vdW": -1.47, "RPBE": -1.36}}]}, {"dose": "HCHO", "sum": "CCHCHCHC* + 7 CCHCHC* + 23/4 HCHO(g) → 23/4 CH2CO(g) + 17/4 CH4(g) + 23/2 C2*", "steps": [{"step": "HCHO(g) → HCHO*", "times": "23/4", "rev-vdW-DF2": [-1.13, 0.0, 5.2, 5.1, 5.1], "r²SCAN+rVV10": [-1.4, 0.0, 5.2, 5.1, 5.1], "optB88-vdW": [-1.11, 0.0, 5.2, 5.1, 5.1], "RPBE": [-0.34, 0.0, 3.7, 3.3, 3.1]}, {"step": "HCHO* → HCO* + H*", "times": "23/4", "rev-vdW-DF2": [-0.52, 0.13, 13.0, 13.0, 13.1], "r²SCAN+rVV10": [-0.57, 0.11, 13.0, 13.1, 13.1], "optB88-vdW": [-0.43, 0.22, 12.1, 12.3, 12.5], "RPBE": [-0.49, 0.14, 13.0, 13.0, 13.1], "bonds_at_the_saddle": "C–H 1.40 Å", "log10_prefactor": 14.2}, {"step": "HCO* → CO* + H*", "times": "23/4", "rev-vdW-DF2": [-1.08, 0.34, 10.3, 10.8, 11.2], "r²SCAN+rVV10": [-1.15, 0.31, 10.7, 11.2, 11.5], "optB88-vdW": [-1.01, 0.39, 9.8, 10.4, 10.9], "RPBE": [-1.15, 0.35, 10.2, 10.8, 11.2], "bonds_at_the_saddle": "C–H 1.19 Å", "log10_prefactor": 13.9}, {"step": "CCHCHC* + H* → CHCHCHC*", "times": "8", "rev-vdW-DF2": [0.25, 0.58, 7.1, 8.2, 9.0], "r²SCAN+rVV10": [0.31, 0.62, 6.7, 7.8, 8.7], "optB88-vdW": [0.21, 0.58, 7.0, 8.1, 8.9], "RPBE": [0.23, 0.59, 7.0, 8.1, 8.9], "bonds_at_the_saddle": "C–H 1.57 Å", "log10_prefactor": 13.3}, {"step": "CHCHCHC* → CHCHC* + CH*", "times": "9", "rev-vdW-DF2": [0.0, 0.92, 3.6, 5.3, 6.4], "r²SCAN+rVV10": [-0.09, 0.96, 3.2, 4.9, 6.1], "optB88-vdW": [0.0, 0.94, 3.4, 5.1, 6.3], "RPBE": [-0.01, 0.94, 3.5, 5.1, 6.3], "bonds_at_the_saddle": "C–C 1.94 Å", "log10_prefactor": 13.4}, {"step": "CCHCHCHC* + CHCHC* → CCHCHCHCCHCHC*", "rev-vdW-DF2": [-0.22, 1.1, 1.2, 3.2, 4.7], "r²SCAN+rVV10": [-0.16, 1.21, -0.1, 2.2, 3.8], "optB88-vdW": [-0.2, 1.08, 1.4, 3.4, 4.8], "RPBE": [-0.06, 1.16, 0.5, 2.7, 4.2], "bonds_at_the_saddle": "C–C 2.01 Å", "log10_prefactor": 12.9}, {"step": "CCHCHCHCCHCHC* → CHCHCHC* + CCHCHC*", "rev-vdW-DF2": [0.26, 1.37, -0.4, 2.1, 3.9], "r²SCAN+rVV10": [0.2, 1.45, -1.3, 1.3, 3.2], "optB88-vdW": [0.35, 1.34, -0.1, 2.3, 4.1], "RPBE": [0.24, 1.23, 1.1, 3.3, 4.9], "bonds_at_the_saddle": "C–C 1.98 Å", "log10_prefactor": 14.1}, {"step": "CHCHC* → CHC* + CH*", "times": "8", "rev-vdW-DF2": [-0.07, 1.14, 2.0, 4.1, 5.5], "r²SCAN+rVV10": [-0.16, 1.19, 1.5, 3.6, 5.1], "optB88-vdW": [0.0, 1.17, 1.7, 3.8, 5.2], "RPBE": [-0.01, 1.18, 1.6, 3.7, 5.2], "bonds_at_the_saddle": "C–C 2.00 Å", "log10_prefactor": 14.1}, {"step": "CO* + CH* → CHCO*", "times": "23/4", "rev-vdW-DF2": [1.19, 1.43, -1.9, 0.8, 2.6], "r²SCAN+rVV10": [1.33, 1.53, -3.0, -0.2, 1.8], "optB88-vdW": [1.13, 1.45, -2.1, 0.6, 2.5], "RPBE": [1.11, 1.42, -1.8, 0.8, 2.7], "bonds_at_the_saddle": "C–C 1.59 Å", "log10_prefactor": 13.3}, {"step": "2 CH* → C2H2*", "times": "7/2", "rev-vdW-DF2": [0.46, 1.14, 0.6, 2.8, 4.3], "r²SCAN+rVV10": [0.57, 1.21, -0.1, 2.1, 3.7], "optB88-vdW": [0.4, 1.13, 0.7, 2.9, 4.4], "RPBE": [0.4, 1.13, 0.8, 2.9, 4.4], "bonds_at_the_saddle": "C–C 2.31 Å", "log10_prefactor": 12.8}, {"step": "C2H2* → CHC* + H*", "times": "7/2", "rev-vdW-DF2": [0.27, 0.97, 4.6, 6.2, 7.3], "r²SCAN+rVV10": [0.17, 0.93, 5.1, 6.6, 7.7], "optB88-vdW": [0.4, 1.09, 3.3, 5.1, 6.4], "RPBE": [0.39, 1.09, 3.3, 5.1, 6.4], "bonds_at_the_saddle": "C–H 1.61 Å", "log10_prefactor": 14.7}, {"step": "CHC* → C2* + H*", "times": "23/2", "rev-vdW-DF2": [0.56, 1.32, 0.6, 2.9, 4.5], "r²SCAN+rVV10": [0.49, 1.31, 0.7, 2.9, 4.5], "optB88-vdW": [0.6, 1.36, 0.2, 2.6, 4.2], "RPBE": [0.59, 1.35, 0.3, 2.6, 4.2], "bonds_at_the_saddle": "C–H 1.63 Å", "log10_prefactor": 14.5}, {"step": "CHCO* + H* → CH2CO*", "times": "23/4", "rev-vdW-DF2": [0.17, 0.66, 5.8, 7.1, 8.0], "r²SCAN+rVV10": [0.14, 0.7, 5.4, 6.8, 7.7], "optB88-vdW": [0.12, 0.67, 5.8, 7.1, 8.0], "RPBE": [0.26, 0.65, 5.9, 7.2, 8.1], "bonds_at_the_saddle": "C–H 1.54 Å", "log10_prefactor": 13.0}, {"step": "CH2CO* → CH2CO(g)", "times": "23/4", "values": "as above"}, {"step": "CH* + H* → CH2*", "times": "17/4", "rev-vdW-DF2": [0.59, 0.64, 6.3, 7.5, 8.4], "r²SCAN+rVV10": [0.65, 0.69, 5.7, 7.1, 8.0], "optB88-vdW": [0.56, 0.64, 6.3, 7.6, 8.4], "RPBE": [0.55, 0.62, 6.6, 7.8, 8.6], "bonds_at_the_saddle": "C–H 1.44 Å", "log10_prefactor": 13.2}, {"step": "CH2* + H* → CH3*", "times": "17/4", "rev-vdW-DF2": [0.18, 0.59, 6.7, 7.9, 8.7], "r²SCAN+rVV10": [0.23, 0.64, 6.1, 7.4, 8.3], "optB88-vdW": [0.12, 0.58, 6.8, 7.9, 8.8], "RPBE": [0.14, 0.58, 6.8, 7.9, 8.8], "bonds_at_the_saddle": "C–H 1.58 Å", "log10_prefactor": 13.1}, {"step": "CH3* + H* → CH4*", "times": "17/4", "rev-vdW-DF2": [0.05, 0.67, 6.7, 8.0, 9.0], "r²SCAN+rVV10": [0.22, 0.79, 5.3, 6.9, 8.1], "optB88-vdW": [-0.15, 0.57, 7.7, 8.9, 9.8], "RPBE": [-0.47, 0.44, 9.0, 10.0, 10.7], "bonds_at_the_saddle": "C–H 1.55 Å", "log10_prefactor": 13.9}, {"step": "CH4* → CH4(g)", "times": "17/4", "rev-vdW-DF2": [0.14, 0.14, 11.2, 11.3, 11.3], "r²SCAN+rVV10": [0.21, 0.21, 10.6, 10.8, 10.9], "optB88-vdW": [0.19, 0.19, 10.8, 10.9, 11.0], "RPBE": [-0.11, 0.0, 13.0, 13.1, 13.1], "log10_prefactor": 12.6}]}]}, "competing_reactions": {"fastest_steps_of_each_reactant_and_ligand": {"Rh(acac)(cod)*": [{"step": "Rh(acac)(cod)* → Rh(cod)* + acac*", "values": "as above"}, {"step": "Rh(acac)(cod)* → Rh(CH3C(O)CHC(CH2)O)(cod)* + H*", "rev-vdW-DF2": [-0.3, 0.44, 9.5, 10.1, 10.5], "r²SCAN+rVV10": [-0.43, 0.38, 10.1, 10.6, 11.0], "optB88-vdW": [-0.22, 0.55, 8.4, 9.2, 9.8], "RPBE": [-0.17, 0.55, 8.3, 9.1, 9.7], "bonds_at_the_saddle": "C–H 1.40 Å", "log10_prefactor": 14.0}, {"step": "Rh(acac)(cod)* → Rh(cyclo[CH2CH2CHCHCH2CHCHCH])(acac)* + H*", "rev-vdW-DF2": [-0.28, 0.74, 6.5, 7.6, 8.4], "r²SCAN+rVV10": [-0.43, 0.71, 6.8, 7.8, 8.6], "optB88-vdW": [-0.13, 0.89, 4.9, 6.2, 7.2], "RPBE": [0.23, 1.06, 3.1, 4.8, 6.0], "bonds_at_the_saddle": "C–H 1.54 Å", "log10_prefactor": 14.1}, {"step": "Rh(acac)(cod)* → Rh(acac)(cod)(g)", "rev-vdW-DF2": [2.69, 2.69, -8.6, -3.6, -0.1], "r²SCAN+rVV10": [3.38, 3.38, -16.0, -9.6, -5.2], "optB88-vdW": [2.74, 2.74, -9.2, -4.1, -0.5], "RPBE": [-0.5, 0.0, 13.0, 13.1, 13.1], "log10_prefactor": 20.0}], "HCHO*": [{"step": "HCHO* → HCO* + H*", "values": "as above"}, {"step": "HCHO* → HCHO(g)", "rev-vdW-DF2": [1.13, 1.13, 6.0, 7.9, 9.3], "r²SCAN+rVV10": [1.4, 1.4, 3.2, 5.6, 7.3], "optB88-vdW": [1.11, 1.11, 6.2, 8.1, 9.4], "RPBE": [0.34, 0.34, 13.0, 13.1, 13.1], "log10_prefactor": 17.9}, {"step": "HCHO* → CH2* + O*", "rev-vdW-DF2": [-0.33, 1.1, 2.1, 4.1, 5.5], "r²SCAN+rVV10": [-0.43, 1.14, 1.7, 3.7, 5.2], "optB88-vdW": [-0.24, 1.08, 2.3, 4.2, 5.6], "RPBE": [-0.23, 1.13, 1.8, 3.9, 5.3], "bonds_at_the_saddle": "C–O 2.04 Å", "log10_prefactor": 13.8}], "acac*": [{"step": "acac* → CH3C(O)CHC(CH2)O* + H*", "values": "as above"}], "cod*": [{"step": "cod* → cyclo[CH2CH2CHCHCH2CHCHCH]* + H*", "rev-vdW-DF2": [-0.63, 0.23, 11.5, 11.7, 11.9], "r²SCAN+rVV10": [-0.7, 0.22, 11.5, 11.7, 11.9], "optB88-vdW": [-0.54, 0.31, 10.6, 11.0, 11.3], "RPBE": [-0.46, 0.35, 10.1, 10.6, 11.0], "bonds_at_the_saddle": "C–H 1.33 Å", "log10_prefactor": 13.7}, {"step": "cod* → cod(g)", "rev-vdW-DF2": [2.06, 2.06, -3.5, 0.4, 3.1], "r²SCAN+rVV10": [2.57, 2.57, -9.0, -4.1, -0.8], "optB88-vdW": [1.95, 1.95, -2.3, 1.3, 3.9], "RPBE": [-0.06, 0.0, 13.0, 13.1, 13.1], "log10_prefactor": 18.5}]}, "the_precursor_alone": {"about": "One dose and purge of the precursor on the clean face at 400 °C, in rev-vdW-DF2's simulation.", "gases_given_off_less_taken_up_per_nm2": {"H2(g)": 11, "CO(g)": 3.3, "Rh(acac)(cod)(g)": -1.7}, "left_on_each_nm2": {"CCHCHC*": 2.9, "CCHCHCHC*": 1.4}, "one_of_its_routes": "Rh(acac)(cod)(g) → Rh(s) + CCHCHCHC* + 3/2 CCHCHC* + 2 CO(g) + 13/2 H2(g)", "steps": [{"step": "Rh(acac)(cod)(g) → Rh(acac)(cod)*", "values": "as above"}, {"step": "Rh(acac)(cod)* → Rh(cod)* + acac*", "values": "as above"}, {"step": "Rh(cod)* → Rh(cyclo[CH2CH2CHCHCH2CHCHCH])* + H*", "values": "as above"}, {"step": "Rh(cyclo[CH2CH2CHCHCH2CHCHCH])* → Rh* + cyclo[CH2CH2CHCHCH2CHCHCH]*", "values": "as above"}, {"step": "cyclo[CH2CH2CHCHCH2CHCHCH]* → cyclo[CH2CHCHCHCH2CHCHCH]* + H*", "values": "as above"}, {"step": "cyclo[CH2CHCHCHCH2CHCHCH]* → cyclo[CCHCH2CHCHCHCH2CH]* + H*", "values": "as above"}, {"step": "cyclo[CCHCH2CHCHCHCH2CH]* → cyclo[CCCH2CHCHCHCH2CH]* + H*", "values": "as above"}, {"step": "cyclo[CCCH2CHCHCHCH2CH]* → cyclo[CCCH2CHCHCCH2CH]* + H*", "values": "as above"}, {"step": "cyclo[CCCH2CHCHCCH2CH]* → cyclo[CCCH2CHCHCCHCH]* + H*", "values": "as above"}, {"step": "cyclo[CCCH2CHCHCCHCH]* → cyclo[CCCHCHCCHCHCH]* + H*", "values": "as above"}, {"step": "cyclo[CCCHCHCCHCHCH]* → CCHCHCHCCHCHC*", "values": "as above"}, {"step": "acac* → CH3C(O)CHC(CH2)O* + H*", "values": "as above"}, {"step": "CH3C(O)CHC(CH2)O* → CH2C(O)CHC(CH2)O* + H*", "values": "as above"}, {"step": "CH2C(O)CHC(CH2)O* → CH2C(O)CHC(CH)O* + H*", "values": "as above"}, {"step": "CH2C(O)CHC(CH)O* → CH2C(O)CHCO* + CH*", "values": "as above"}, {"step": "CCHCHCHCCHCHC* → CCHCHCHC* + CHCHC*", "values": "as above"}, {"step": "CH2C(O)CHCO* → CH2C(CH)O* + CO*", "values": "as above"}, {"step": "CH2C(CH)O* → CH2C(C)O* + H*", "values": "as above"}, {"step": "CH2C(C)O* → CH2CO* + C*", "values": "as above"}, {"step": "CH2CO* → CHCO* + H*", "rev-vdW-DF2": [-0.17, 0.5, 9.6, 10.3, 10.8], "r²SCAN+rVV10": [-0.14, 0.56, 8.9, 9.7, 10.3], "optB88-vdW": [-0.12, 0.55, 9.0, 9.8, 10.4], "RPBE": [-0.26, 0.4, 10.6, 11.2, 11.6], "bonds_at_the_saddle": "C–H 1.54 Å", "log10_prefactor": 14.7}, {"step": "CHCO* → CO* + CH*", "rev-vdW-DF2": [-1.19, 0.24, 11.0, 11.4, 11.7], "r²SCAN+rVV10": [-1.33, 0.2, 11.4, 11.8, 12.0], "optB88-vdW": [-1.13, 0.32, 10.1, 10.7, 11.0], "RPBE": [-1.11, 0.31, 10.2, 10.8, 11.1], "bonds_at_the_saddle": "C–C 1.59 Å", "log10_prefactor": 13.5}, {"step": "CO* → CO(g)", "times": "2", "values": "as above"}, {"step": "2 CH* → C2H2*", "times": "1/2", "values": "as above"}, {"step": "C2H2* → CHC* + H*", "times": "1/2", "values": "as above"}, {"step": "CHC* + CH* → CHCHC*", "times": "1/2", "values": "as above"}, {"step": "CHCHC* + CH* → CHCHCHC*", "times": "1/2", "rev-vdW-DF2": [0.0, 0.92, 3.0, 4.7, 5.9], "r²SCAN+rVV10": [0.09, 1.05, 1.6, 3.6, 5.0], "optB88-vdW": [0.0, 0.94, 2.7, 4.5, 5.7], "RPBE": [0.01, 0.95, 2.7, 4.5, 5.7], "bonds_at_the_saddle": "C–C 1.94 Å", "log10_prefactor": 12.8}, {"step": "CHCHCHC* → CCHCHC* + H*", "times": "1/2", "rev-vdW-DF2": [-0.25, 0.33, 10.8, 11.2, 11.5], "r²SCAN+rVV10": [-0.31, 0.3, 11.0, 11.4, 11.7], "optB88-vdW": [-0.21, 0.38, 10.2, 10.7, 11.1], "RPBE": [-0.23, 0.36, 10.4, 10.9, 11.3], "bonds_at_the_saddle": "C–H 1.57 Å", "log10_prefactor": 14.1}, {"step": "CHCHC* + C* → CCHCHC*", "values": "as above"}, {"step": "2 H* → H2*, with no saddle by assumption", "times": "13/2", "note": "Many starts of H2* fell apart as they relaxed on the learned potential PET-MAD, so the simulation lets it split and rejoin with no saddle, beside any path that has one. DFT didn't test that.", "reaction_energy_eV": {"rev-vdW-DF2": 0.57, "r²SCAN+rVV10": 0.62, "optB88-vdW": 0.53, "RPBE": 0.53}}, {"step": "H2* → H2(g)", "times": "13/2", "rev-vdW-DF2": [0.47, 0.47, 9.4, 10.2, 10.7], "r²SCAN+rVV10": [0.65, 0.65, 7.4, 8.6, 9.3], "optB88-vdW": [0.39, 0.39, 10.3, 10.9, 11.3], "RPBE": [0.22, 0.22, 12.0, 12.3, 12.6], "log10_prefactor": 14.3}, {"step": "Rh* → Rh(s)", "values": "as above"}]}, "by_thermodynamics": {"about": "Each reactant's most favourable overall reaction by itself or with the film, whatever its rate, among the calculated solids and this network's gases, by rev-vdW-DF2's free energy at 300 °C.", "Rh(acac)(cod)": {"reaction": "Rh(acac)(cod)(g) → Rh(s) + 29/4 C(s) + CO2(g) + 19/4 CH4(g)", "electronic energy, and free energy at 200, 300 and 400 °C with each gas at 1 bar, in eV": {"rev-vdW-DF2": [-4.42, -7.87, -8.51, -9.13], "r²SCAN+rVV10": [-4.42, -7.87, -8.51, -9.14], "optB88-vdW": [-4.48, -7.93, -8.57, -9.19], "RPBE": [-4.36, -7.81, -8.45, -9.07]}, "agreement": "The functionals agree on the sign at 300 °C, where they differ by up to 0.12 eV, or 1% of its mean size."}, "HCHO": {"reaction": "HCHO(g) → 1/2 CO2(g) + 1/2 CH4(g)", "electronic energy, and free energy at 200, 300 and 400 °C with each gas at 1 bar, in eV": {"rev-vdW-DF2": [-1.35, -1.21, -1.19, -1.17], "r²SCAN+rVV10": [-1.45, -1.31, -1.29, -1.28], "optB88-vdW": [-1.33, -1.19, -1.17, -1.15], "RPBE": [-1.36, -1.22, -1.21, -1.19]}, "agreement": "The functionals agree on the sign at 300 °C, where they differ by up to 0.12 eV, or 10% of its mean size."}}, "decomposition_in_the_gas": {"method": "Single points in Gaussian bases in our DFT code, on PBE0-D3(BJ) structures, for the single steps that a search with the learned potential OrbMol-v2 found likeliest. Saddles have transition-state theory's rates, and bonds that break without one a ceiling, from rejoining at every collision. The rates are for 10 Pa of the vapour in 100 Pa of N2, and are forward ones alone, so less is lost where the products rejoin. Surfaces, chains and routes of several steps aren't counted, and can be far faster. Against 5 measured rates of silanes' and aluminium alkyls' eliminations at high pressure, the rates were off by a mean factor of 18.1 in ωB97M-V, 19.8 in PBE0-D3(BJ) and 86.0 in r²SCAN-D4. As free-energy barriers, in ωB97M-V, 8 differences between them of over 0.2 eV (0.68 on average) were 29% off, and 100% had the right sign. So ωB97M-V missed our pass mark (tenfold, with differences under 50% off and 85% right in sign). No transition metal's rate was checked, nor the slowing at low pressure. These rates aren't in the simulation.", "Rh(acac)(cod)": {"fastest_at_400_°C": "Rh(acac)(cod) → Rh(CH3)(cod) + CH3C(O)CHCO", "doubts": ["A cyclic diene can pass its hydrogens to the metal and on to another ligand, or lose them as H2, in several steps, which the total lacks."], "log10 of a ceiling on the calculated channels' forward rate per second at 200, 300 and 400 °C": {"ωB97M-V": [-12.1, -6.2, -2.0], "PBE0-D3(BJ)": [-12.2, -6.2, -2.1], "r²SCAN-D4": [-12.0, -6.1, -1.9], "ωB97M(2)": [-13.1, -7.0, -2.7], "CCSD(T)": [-12.6, -6.6, -2.4]}}, "HCHO": {"fastest_at_400_°C": "HCHO → CO + H2", "log10 of the calculated channels' forward rate per second at 200, 300 and 400 °C": {"ωB97M-V": [-27.2, -20.6, -16.0], "PBE0-D3(BJ)": [-26.6, -20.1, -15.5], "r²SCAN-D4": [-25.1, -18.9, -14.5], "ωB97M(2)": [-28.1, -21.3, -16.5], "CCSD(T)": [-27.1, -20.5, -15.9]}}}}, "simulated_growth": {"about": "Simulated every 25 °C. Growth is the metal's atoms a nm² in the last cycle, and counts from 0.15. It's unlimited, as in chemical vapour deposition, if it's over 30 or if a dose of the precursor by itself still deposits over a quarter as much after 200 to 1,900 s of it, on the shared steps, which lack any traps or routes that this cycle's add. That deposit may then still be changing, by tenfold or more. What one reactant deposits otherwise is named at about that share, and etching is a net loss of the metal. Such rates assume an endless supply of gas. Self-limited growth needn't be saturated, since the cycle may clear the residues that stop a reactant by itself. A window is where growth is self-limited, the metal's share of the deposit is within 9 at.% of the film's, the precursor doesn't go on depositing with its residues, and no foreign solid is named. One is named only if it's favoured at the end of every dose (in unlimited growth, of the precursor's), among the elements and the incomplete set of compounds, nearly all binary, that were calculated. The face also has to hold over one atom a nm² of each of its foreign elements, even if only in whole ligands, so a solid may be favoured within a window too. Of several, the one that gains most for each of its atoms is named, though another may be more stable. Where the cycles swing, and no solid passes that test in all of them, one that passes it in over half of them is named. Wherever growth passed those tests as self-limited, up to five cycles were also run with the precursor's dose 100 times as long, and likewise with that of any co-reactant with Al or Zn. The precursor's part of a deposit is its metal, and that co-reactant's is all the rest. Unless that part was then under 4.5 atoms a nm², or under 7.5 times the usual growth, whole runs followed with the dose 10 and 100 times as long, and one that swings gives its mean. A rise from one length to the next is steep if each usual dose's length adds over 0.15 atoms a nm², and over a quarter of the usual growth. Growth doesn't count as self-limited where that part passes 45 atoms a nm² (80 for the precursor on a metal, with a co-reactant of Si or B, or with one of Al or Zn where the precursor alone deposits under 0.15) with or after a steep rise, even if it then levels off. Where the hundredfold dose gave under 45, but over 13.5 and over 22.5 times the usual growth, a dose 1,000 times as long was run too, which counts only if its own rise is steep. All those runs start from the clean face, which a longer dose can poison sooner, so a rise can be missed. The amounts are given up to 400 °C, and not for the further runs. All four functionals put every checked deposition from a halide, a carbonyl or RuO4 too far uphill, by about half of its enthalpy's mean size, so a lack of growth, or etching, may be false even where they agree.", "doubt": "The precursor's carbon has no sink in the model's main runs, so any that stays shuts the face, and limits the growth by assumption. A lack of deposition by the precursor alone, or a window's upper end, is therefore no sign that it's stable. In the other limit, if its carbon can also become graphite with no barrier, which may be too easy, the precursor alone first goes on depositing at 375 °C in rev-vdW-DF2. Only bare C atoms and chains become graphite, so any other fragments can jam the face, and delay that by over 100 K.", "rev-vdW-DF2": {"outcomes": {"50 to 650 °C": "no growth of Rh, with solid C favoured"}, "°C": [100, 150, 200, 250, 300, 350, 400], "Rh in a cycle": [0, 0, 0, 0, 0, 0, 0], "Rh from the precursor alone, with no sink for its carbon": [0, 0, 0, 0, 0, 0, 0], "Rh from the precursor alone, if its residues can form solids, and its carbon graphite, with no barrier": [0, 0, 0, 0, 0, 0, 2.6], "C left in broken ligands by its first dose": [12, 18, 19, 18, 18, 18, 18], "at_400_°C_where_the_cycles_give_no_growth": {"left_on_each_nm2": {"CCHCHCHC*": 2.7, "CCHCHC*": 1.3}, "most_limiting_step": "C2H2* → C2H2(g), in the dose and purge of HCHO. Its barrier on the bare face is 2.86 eV. Made ten times faster both ways, it raises the growth a few cycles later from 2.3e-08 to 0.0053, the most of 19 tried that pile up no residue. Over the last 20 of 200 more cycles the mean growth is 0.0053 with that haste, and 2.3e-08 without."}}, "r²SCAN+rVV10": {"outcomes": {"50 to 650 °C": "no growth of Rh, with solid C favoured"}, "°C": [100, 150, 200, 250, 300, 350, 400], "Rh in a cycle": [0, 0, 0, 0, 0, 0, 0], "Rh from the precursor alone, with no sink for its carbon": [0, 0, 0, 0, 0, 0, 0], "Rh from the precursor alone, if its residues can form solids, and its carbon graphite, with no barrier": [0.0059, 0, 0, 0, 0, 0, 2.4], "C left in broken ligands by its first dose": [17, 18, 18, 18, 18, 18, 18], "at_400_°C_where_the_cycles_give_no_growth": {"left_on_each_nm2": {"CCHCHCHC*": 3.2, "CCHCHC*": 0.74}, "most_limiting_step": "C2H2* → C2H2(g), in the dose and purge of HCHO. Its barrier on the bare face is 3.15 eV. Made ten times faster both ways, it raises the growth a few cycles later from 0.00036 to 0.0028, the most of 41 tried that pile up no residue. Over the last 20 of 200 more cycles the mean growth is 0.0027 with that haste, and 0.00036 without."}}, "optB88-vdW": {"outcomes": {"50 to 650 °C": "no growth of Rh, with solid C favoured"}, "°C": [100, 150, 200, 250, 300, 350, 400], "Rh in a cycle": [0, 0, 0, 0, 0, 0, 0], "Rh from the precursor alone, with no sink for its carbon": [0.018, 0, 0, 0, 0, 0, 0], "Rh from the precursor alone, if its residues can form solids, and its carbon graphite, with no barrier": [0.021, 0, 0, 0, 0, 0, 0], "C left in broken ligands by its first dose": [14, 17, 22, 21, 20, 20, 19], "at_400_°C_where_the_cycles_give_no_growth": {"left_on_each_nm2": {"CCHCHCHC*": 3.4, "CCHCHC*": 0.49}}}, "RPBE": {"outcomes": {"50 to 650 °C": "no growth of Rh"}, "°C": [100, 150, 200, 250, 300, 350, 400], "Rh in a cycle": [0, 0, 0, 0, 0, 0, 0], "Rh from the precursor alone, with no sink for its carbon": [0, 0, 0, 0, 0, 0, 0], "Rh from the precursor alone, if its residues can form solids, and its carbon graphite, with no barrier": [0, 0, 0, 0, 0, 0, 0], "C left in broken ligands by its first dose": [0, 0, 0, 0, 0, 0, 0], "at_400_°C_where_the_cycles_give_no_growth": {"left_on_each_nm2": {"C*": 0.16}, "most_limiting_step": "Rh(acac)(cod)* → Rh(cod)* + acac*, in the dose and purge of Rh(acac)(cod). Its barrier on the bare face is 0.08 eV. Made ten times faster both ways, it raises the growth a few cycles later from 1.1e-06 to 2e-06, the most of 52 tried that pile up no residue. Over the last 20 of 200 more cycles the mean growth is 1.7e-06 with that haste, and 9e-07 without."}}, "rev-vdW-DF2, if every adsorbate crowds every other": {"50 to 600 °C": "no growth of Rh, with solid C favoured", "625 to 650 °C": "self-limited growth, with solid C favoured"}}, "one_simulated_cycle": {"about": "Cycle 41 of rev-vdW-DF2's simulation at 400 °C, on each nm². Only the largest amounts are given.", "doses": [{"dose": "Rh(acac)(cod)", "gases_given_off_less_taken_up": {"H2(g)": 0.0089}, "left_after_its_purge": {"CCHCHCHC*": 2.7, "CCHCHC*": 1.3}}, {"dose": "HCHO", "gases_given_off_less_taken_up": {"HCHO(g)": -52000, "H2(g)": 52000, "CO(g)": 52000, "CO2(g)": 0.013, "C2H2(g)": 0.0067}, "left_after_its_purge": {"CCHCHCHC*": 2.7, "CCHCHC*": 1.3}}]}, "simulated_window_up_to_400_°C": {"rev-vdW-DF2": "none", "r²SCAN+rVV10": "none", "optB88-vdW": "none", "RPBE": "none", "agreement": "No functional has one.", "rev-vdW-DF2, if every adsorbate crowds every other": "none"}}